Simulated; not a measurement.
{"formula": "C24H46Cl2P2Pd", "space_group": "P-1", "property": "refractive index and optical absorption", "method": {"name": "r²SCAN+rVV10 by independent particles, moved to HSE06's gap, without excitons, local fields, phonons or spin–orbit coupling", "program": "dft", "known_error": "In our tests on three crystals of molecules or rare-gas atoms the refractive index was 6 to 9% too high, partly because their relaxed cells are denser than the measured ones."}, "notes": ["If this gap lies between the filled and the empty d levels of Pd, excitations within that shell can absorb light far below it.", "The onsets rest on HSE06's gap, which is too narrow in such crystals, and leave out excitons, which lower a real edge and so take back much of that error, or reverse it. In our two tests, that gap lay 0.3 and 0.4 eV above the measured edge of absorption.", "Coordinates of k are in the reciprocal axes of the conventional cell.", "The remaining notes are on the crystal's structure and ground state.", "In a crystal of molecules, the gap in r²SCAN+rVV10 was typically 35 to 45% narrower than by G₀W₀ in our tests."], "caution": "Some of these results are doubtful; see the notes after them.", "values": {"refractive_index_at_long_wavelengths": 1.71, "electronic_permittivity": 2.93, "refractive_index_at_589_nm": 1.74, "refractive_index_at_589_nm_by_polarisation": {"at 43° from c": 1.69, "at 37° from a": 1.73, "at 37° from b": 1.8}, "birefringence_at_long_wavelengths": 0.088, "birefringence_at_589_nm": 0.11, "abbe_number": 35, "onset_of_direct_absorption_at_1_per_μm_eV": 4.4, "onset_above_band_gap_eV": 0.23, "onset_of_direct_absorption_at_10_per_μm_eV": 4.43, "direct_absorption_at_589_nm_per_μm": 0, "efficiency_of_an_ideal_solar_cell_0.5_μm_thick_by_direct_absorption_percent": 0.0}, "structure": {"cell": {"a": 8.122, "b": 9.152, "c": 9.22, "alpha": 85.88, "beta": 65.59, "gamma": 86.96}, "sites": [["Pd", "1a", 0, 0, 0], ["C", "2i", 0.0098, 0.3421, 0.8006], ["C", "2i", 0.0197, 0.7889, 0.428], ["C", "2i", 0.1047, 0.2639, 0.644], ["C", "2i", 0.0945, 0.5148, 0.2081], ["C", "2i", 0.1861, 0.8711, 0.3102], ["C", "2i", 0.2505, 0.6879, 0.8697], ["C", "2i", 0.2565, 0.5271, 0.2509], ["C", "2i", 0.2968, 0.8016, 0.1494], ["C", "2i", 0.3356, 0.7811, 0.7133], ["C", "2i", 0.386, 0.6514, 0.1618], ["C", "2i", 0.4069, 0.6793, 0.5753], ["C", "2i", 0.4849, 0.877, 0.7106], ["P", "2i", 0.1423, 0.7889, 0.0513], ["H", "2i", -0.0001, 0.4375, 0.2951], ["H", "2i", 0.0594, 0.1386, 0.4767], ["H", "2i", 0.0615, 0.6962, 0.4872], ["H", "2i", 0.1129, 0.3656, 0.8427], ["H", "2i", 0.1446, 0.9813, 0.2824], ["H", "2i", 0.1403, 0.4633, 0.0939], ["H", "2i", 0.1413, 0.6246, 0.8669], ["H", "2i", 0.1821, 0.1701, 0.6671], ["H", "2i", 0.2039, 0.3374, 0.5562], ["H", "2i", 0.2086, 0.5373, 0.3791], ["H", "2i", 0.2282, 0.8529, 0.7019], ["H", "2i", 0.2775, 0.885, 0.368], ["H", "2i", 0.2982, 0.6164, 0.5714], ["H", "2i", 0.3323, 0.4225, 0.227], ["H", "2i", 0.3509, 0.6087, 0.8812], ["H", "2i", 0.4037, 0.8774, 0.0774], ["H", "2i", 0.4099, 0.1884, 0.2675], ["H", "2i", 0.4321, 0.959, 0.8006], ["H", "2i", 0.4745, 0.6204, 0.041], ["H", "2i", 0.4773, 0.6657, 0.2197], ["H", "2i", 0.4724, 0.7404, 0.4608], ["H", "2i", 0.45, 0.0649, 0.4059], ["H", "2i", 0.5067, 0.6008, 0.5886], ["Cl", "2i", 0.2044, 0.1538, 0.025]], "relaxed_in": "r²SCAN+rVV10", "starting_structure": "a measured one from the Crystallography Open Database"}, "ground_state": {"method": "r²SCAN+rVV10", "program": "dft", "energy_above_hull_meV_per_atom": 54, "magnetic_order": "none"}, "notes_on_the_results": {"notes": ["Every transition is moved up by 1.19 eV, which makes the least direct gap 4.17 eV, as in HSE06. That is also its band gap.", "The transition across r²SCAN+rVV10's least direct gap, at a point near k = (0.2, −0.17, 0.21), is forbidden or nearly so: its Kane energy 2|p|²/m is under 0.01 eV. The first transition at that point whose mean Kane energy is 1 eV or more lies 2.16 eV higher.", "Some polarisation reaches 1 per μm at 4.19 eV, but from 4.70 to 5.32 eV none does, and only at 6.20 eV do they all. The first polarisation lies at 32° from b and the last nearly perpendicular to the ab plane, 75° apart. In between, the strongest absorption falls back to 0.00 per μm, at 4.76 eV.", "Up to 11 eV, the mean ε₂, smoothed by 0.1 eV, has peaks of 2.3 at 4.5 eV, 0.68 at 5.7 eV, 3.0 at 6.4 eV and 0.84 at 7.2 eV.", "A weaker band lies below the main absorption, and the onset at 1 per μm may be either's."]}, "run_times": {"this_property": ["HSE06 single point with band energies (75 atoms, 18 k-points, bands at 8 k-points): 42 s on 32 vCPUs (Intel Xeon).", "r²SCAN+rVV10 single point with independent-particle optics (75 atoms, 36 k-points, 260 bands, k·p interpolation between the k-points): 68 s on 16 vCPUs (Intel Xeon).", "r²SCAN+rVV10 single point with independent-particle optics (75 atoms, 36 k-points, 1 k-point for the optics, 105 empty bands): 36 s on 16 vCPUs (Intel Xeon).", "Together these used 50 vCPU-minutes."]}}